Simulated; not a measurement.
{"formula": "LiBe4P3", "space_group": "R-3m", "property": "Bader charges", "method": {"name": "r²SCAN, with Bader's analysis of the density", "program": "our DFT code", "known_error": "In our tests on over 100 crystals, our DFT code's and VASP's mean charges of an element differed by 0.01 e in the median, and by about 0.3 e at most, in perchlorates, where our DFT code's match a calculation with all the electrons."}, "notes": ["A Bader charge is not an oxidation state: in a salt it's usually smaller, and in an alloy it also counts how the atoms share the space.", "Our own script averages the atoms' charges, and gives any maximum of the density on a bond between two like atoms of a non-metal or metalloid to those atoms."], "structure": {"cell": {"a": 3.614, "c": 28.302}, "sites": [["Li", "3a", 0, 0, 0], ["Be", "6c", 0, 0, 0.1989], ["Be", "6c", 0, 0, 0.41], ["P", "3b", 0, 0, 0.5], ["P", "6c", 0, 0, 0.2727]], "relaxed_in": "r²SCAN", "starting_structure": "a calculated one, made by putting other elements into a structure from the Materials Project or the Crystallography Open Database and relaxing it with the learned potential PET-OMat"}, "values": {"mean_charges_e": {"Li": 0.9, "Be": 1.62, "P": -2.46}, "mean_basin_volumes_Å3": {"Li": 3.6, "Be": 2.3, "P": 31.3}}, "ground_state": {"method": "r²SCAN", "program": "our DFT code", "energy_above_hull_meV_per_atom": 15, "magnetic_order": "none"}, "notes_on_the_results": {"notes": ["The remaining notes are on the crystal's structure and ground state.", "At its size, the gap in r²SCAN is typically 20 to 40% too narrow, by our tests, and can be under half the real one."]}, "run_times": {"this_property": ["Our DFT code, r²SCAN single point with Bader charges (8 atoms, 432 k-points): 20 s on 4 vCPUs (Intel Xeon)."]}}